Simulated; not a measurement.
{"formula": "SbAs", "space_group": "R3m", "property": "relaxed structure and ground state", "method": {"name": "B3LYP", "program": "dft", "in_general": "The crystal is relaxed with density functional theory in a plane-wave PAW code, using B3LYP, a hybrid functional that was fitted to molecules, with a fifth of exact exchange, with spin. DFT starts from a learned potential's guess (PET-MAD or PET-OMat) where that lies near the starting structure, and from the starting structure too where the guess goes far. A few collinear magnetic orders are tried wherever a moment survives, and the relaxation keeps the starting symmetry unless such an order lowers it. All this is at 0 K, for perfectly ordered crystals, without zero-point energy, spin–orbit coupling, a Hubbard U or long-range dispersion forces. Here r²SCAN relaxes each crystal first and searches its magnetic orders. B3LYP then relaxes it again on a coarser k-mesh, and its energy is corrected to the usual mesh by the change that r²SCAN shows between the two. In HSE06, where we tested it, that leaves an error of about 2 meV per atom in an insulator, and up to 20 in a metal. Where both functionals give a crystal no moments and a gap of over 0.15 eV, and r²SCAN shows that the coarser mesh displaces its structure, that is corrected in the same way.", "caveats": ["SbAs is usually described with Sb and As sharing the one site of arsenic's structure. This is an ordered model of it, in R3m."]}, "values": {"volume_Å3_per_atom": 62.75, "density_g_per_cm3": 2.6, "band_gap_eV": 2.57, "least_direct_gap_eV": 2.57, "magnetic_order": "none"}, "structure": {"cell": {"a": 3.921, "c": 28.273}, "sites": [["Sb", "3a", 0, 0, 0.232], ["As", "3a", 0, 0, 0.8465]], "relaxed_in": "B3LYP", "starting_structure": "a guess, made by ordering Sb and As on the sites of arsenic's structure, in the cell of an entry of the Crystallography Open Database", "before_relaxation": {"space_group": "R3m", "cell": {"a": 4.025, "c": 10.837}, "sites": [["Sb", "3a", 0, 0, 0.232], ["As", "3a", 0, 0, 0.768]]}}, "notes_on_the_results": {"notes": ["Relaxed SbAs: space group R3m, 2 atoms in the primitive cell, 62.75 Å³ per atom, 2.60 g/cm³", "Neighbours: Sb has 3 As at 2.70 Å [SbAs₃ trigonal pyramid]. As has 3 Sb at 2.70 Å. The shortest Sb–Sb distance is 3.92 Å.", "The strongest bonds, judged by their lengths, form layers.", "Elemental Sb couldn't be calculated in B3LYP, so there is no formation energy.", "Magnetism: no moments.", "r²SCAN had relaxed the crystal to 26.72 Å³ per atom.", "Band gap (B3LYP): 2.57 eV, direct, at the zone-boundary point k = (0, 0, 1.5). On this structure r²SCAN's gap is 1.95 eV, from Γ to a point near k = (0.31, 0, 0.5), and its least direct gap is 2.04 eV. Here k is in the reciprocal axes of the conventional cell."]}, "run_times": {"this_calculation": ["The learned potential PET-MAD, first guess at the structure, which DFT may not use (2 atoms): 29 s on 4 vCPUs (AMD EPYC).", "r²SCAN single point, 5 runs (2 atoms): from 3 s (6×6×6 k-mesh, light settings) to 12 s (2,000 k-points) on 4 vCPUs (AMD EPYC), summing to 30 s.", "r²SCAN relaxation, 2 runs (2 atoms, 7 steps): 11 s (7×7×7 k-mesh) and 14 s (9×9×9 k-mesh) on 4 vCPUs (AMD EPYC).", "r²SCAN relaxation (2 atoms, 16×16×16 k-mesh, 5 steps): 7 s on 16 vCPUs (AMD EPYC).", "B3LYP relaxation, unconverged (2 atoms, 800 k-points, 40 steps): 7.5 min on 16 vCPUs (AMD EPYC).", "B3LYP relaxation, 2 runs (2 atoms): 57 s (432 k-points, 2 steps) and 4.9 min (800 k-points, 17 steps) on 16 vCPUs (AMD EPYC).", "r²SCAN single point with band energies, 2 runs (2 atoms, 100 k-points): 6 s (bands at 62 k-points) and 7 s (bands at 77 k-points) on 4 vCPUs (AMD EPYC).", "B3LYP single point with band energies (2 atoms, 100 k-points, bands at 7 k-points): 12 s on 16 vCPUs (AMD EPYC).", "Together these used 3.7 vCPU-hours."]}}